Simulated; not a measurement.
{"property": "hyperfine couplings of a paramagnetic defect, as ESR and ENDOR would see them", "host": "hexagonal La₂O₃", "formula": "La2O3", "defect": "N on a site of O next to Zr on a site of La", "symbol": "N_O–Zr_La", "charge": 3, "spin_S": "1/2", "lies_on": "site 2 of O's 2 kinds (4 La at a mean 2.39 Å in the crystal)", "method": "Every coupling is calculated by DFT, and not measured, in the plane-wave PAW program VASP 6.6.1 (a patched build), with the tensors as in Szász, Hornos, Marsman and Gali (Phys. Rev. B 88, 075202). Each is under its method's name: the screened hybrid HSE06; DD-PBE0, an unscreened hybrid with a share of 1/ε∞ = 0.225 of exact exchange (with ε∞ from r²SCAN in our DFT code); the meta-GGA r²SCAN; or the GGA PBEsol. With less exact exchange a trapped carrier tends to spread further. The cell has 120 sites, on r²SCAN's lattice from our DFT code, with the Γ point alone, a cutoff of 400 eV and the PAW files La_GW, N, O and Zr_sv_GW. The starting structure and the spin came from an earlier search over sites, shapes and spins, in r²SCAN and HSE06 in our DFT code. HSE06 relaxed it at that spin, aiming at forces under 0.05 eV/Å. Each method was then made self-consistent at that one structure and spin, from HSE06's orbitals. The contact term includes VASP's perturbative term for the core's polarisation at N and O, which VASP finds with a GGA's potential in every method. It leaves out the frozen core's polarisation at La and Zr. No quadrupole coupling is given for La, as the field gradient there depends too much on the PAW file or on spin–orbit coupling. The calculation is scalar-relativistic, with no spin–orbit coupling, and so has no g shift and no orbital term. It has no vibrations either. Nuclear spins, moments and abundances are from EasySpin's table, after Stone (IAEA INDC(NDS)-0658 and 0650).", "lab_check": "For nuclei other than transition-metal guests' own, the method passed its check against 73 measured couplings of 45 centres: HSE06's median error in a coupling's size was 7%, with 65 within 30%. DD-PBE0's was 7%, r²SCAN's 10% and PBEsol's 19%. HSE06's median error in 16 measured quadrupole couplings' sizes was 8%, and 58 of 71 centres had the point group of their source's model. Signs weren't checked, and many of the measured values were read from abstracts or from others' tables. Another 8 measured centres have no finished calculation.", "known_error": "In tests in HSE06 on a few centres, the largest coupling of the atom with the most spin changed by up to 7% in a cell twice as large (5 centres, in SiC, AlN, Si₃N₄ and HfO₂), by up to 3% with a higher cutoff and finer grids (9 centres), and by under 1% when relaxed further (10). In the first two of those tests, weaker couplings changed by up to 11% and 6%. All of those were at the Γ point. For five more centres in smaller cells of InGaZnO₄, In₂O₃ and ZnO, three of them at a mean-value point, the higher cutoff and finer grids changed none by over 4%. In narrower gaps the spin reaches further, and the errors are larger: for Se⁺ in Si, in PBEsol, 512 sites on a mesh changed the nearest Si's coupling by about 20%, and a weaker one by over a factor of two. Each PAW file was tested on a few small radicals or free ions, against all-electron X2C in PySCF in the same functional, with the coupling's operator by our own code. Each isotope below has VASP's error in a for the worst test with s-like spin, and for the worst with pure p or d spin, whose a comes from polarisation alone, where there was such a test. Those errors are percentages of the all-electron HSE06 value, and a positive one lies on the side away from zero. With p or d spin, much of r²SCAN's and PBEsol's difference from HSE06 in a is this error in the core's treatment, so b and the atoms' spins compare the functionals more fairly. The field gradients weren't tested in that way. Quadrupole couplings of B, Zn, Ga, Ge and In may be somewhat off. Searching 61 defects again, with three times the random moves, found a lower state at 7 of their 183 stable charges (4%).", "definitions": "Couplings are for H = S·A·I, with the state's whole spin S, and include the sign of the isotope's magnetic moment. The isotropic part a is the contact term. The axial part b is half of the dipolar principal value of largest size, so an axial tensor has a + 2b along its axis and a − b across it. At g = 2, 28.0 MHz splits a line by 1 mT. Vzz is the electric field gradient's principal value of largest size, and η is |Vxx − Vyy|/|Vzz|. In the methods other than HSE06, b and Vzz are from the principal values whose axes lie nearest to HSE06's. An atom's spin is the net spin, in electrons, of all the space that is nearer to it than to any other atom, so a vacancy's is shared among its neighbours. The parts by angular momentum are those within its PAW sphere, which misses much of a diffuse orbital and can take in some of a neighbour's. Places are in Å from the defect's middle. They and the axes are in the Cartesian frame of the primitive cell below. A small v is a vacancy.", "notes": ["A small a of Zr is rough, and wasn't used in finding the point group. The couplings were calculated with VASP's fine grid doubled. "], "structure_in_HSE06": {"in_words": "One Zr lies 0.39 Å from a 7-fold site of La, with 5 O at 2.08 to 2.17 Å and 1 N at 2.25 Å. One N lies between the sites, with 1 O at 1.36 Å, 1 Zr at 2.25 Å and 3 La at 2.57 to 3.26 Å. A 4-fold site of O is empty, 2.68 Å from the Zr and 2.12 Å from the N. Those two atoms are 2.25 Å apart.", "atoms_as_element_x_y_z_spin": ["Zr 0.50 1.40 -0.09 0.00", "N -0.81 -0.20 0.79 0.68", "O -1.96 -0.15 1.51 0.23", "O 2.24 2.32 -0.78 0.00", "O 0.42 3.02 1.24 0.00", "O 0.40 0.89 -2.13 0.01", "O 1.89 0.16 0.96 0.02", "O -1.48 2.14 -0.61 0.02", "La 2.35 -2.36 0.03 0.00", "La -1.81 -2.45 0.04 0.00", "O 2.13 -2.25 -2.31 0.00", "La 0.31 -1.18 -3.36 0.00", "O -1.52 -2.29 -2.33 0.00", "La 0.32 -1.26 3.00 0.02", "O 0.32 -3.31 1.30 0.00", "La -3.66 1.10 -0.09 0.01", "O 0.29 1.00 3.65 0.00", "La -1.66 2.18 2.99 0.00", "O -3.66 -1.20 -0.72 0.00", "La 2.23 2.21 2.96 0.00", "O -1.69 -2.32 3.60 0.01", "La 2.31 4.55 -0.08 0.00", "La 2.28 2.23 -3.18 0.00", "La 4.18 1.11 -0.09 0.00", "La -1.56 2.13 -3.07 0.00", "La -1.67 4.44 -0.06 0.00"]}, "spin_on_all_atoms_by_element": {"HSE06": {"La": 0.03, "N": 0.68, "O": 0.3, "Zr": 0.0}, "DD-PBE0": {"La": 0.03, "N": 0.67, "O": 0.3, "Zr": 0.0}, "r²SCAN": {"La": 0.03, "N": 0.66, "O": 0.31, "Zr": 0.0}, "PBEsol": {"La": 0.04, "N": 0.6, "O": 0.35, "Zr": 0.0}}, "isotopes": {"¹⁴N": {"I": "1", "γ/2π_MHz/T": 3.078, "Q_barn": 0.02044, "natural_abundance_percent": 99.632, "tests_on_radicals": {"with s-like spin": {"all_electron_a_in_HSE06_MHz": 127, "VASP's_error_percent": {"HSE06": 2, "r²SCAN": 13, "PBEsol": 5}}, "with pure p spin": {"all_electron_a_in_HSE06_MHz": 26.2, "VASP's_error_percent": {"HSE06": 6, "r²SCAN": 67, "PBEsol": 22}}, "VASP's_error_in_b_in_HSE06_percent": 3}}, "⁹¹Zr": {"I": "5/2", "γ/2π_MHz/T": -3.975, "Q_barn": -0.176, "natural_abundance_percent": 11.22, "tests_on_radicals": {"with pure d spin": {"all_electron_a_in_HSE06_MHz": 241, "VASP's_error_percent": {"HSE06": 16, "r²SCAN": 58}}, "with s-like spin": {"all_electron_a_in_HSE06_MHz": -255, "VASP's_error_percent": {"HSE06": -12, "r²SCAN": -9, "PBEsol": -10}}, "VASP's_error_in_b_in_HSE06_percent": 0}}, "¹⁷O": {"I": "5/2", "γ/2π_MHz/T": -5.774, "Q_barn": -0.0256, "natural_abundance_percent": 0.038, "tests_on_radicals": {"with s-like spin": {"all_electron_a_in_HSE06_MHz": -275, "VASP's_error_percent": {"HSE06": 3, "r²SCAN": 15, "PBEsol": 6}}, "with pure p spin": {"all_electron_a_in_HSE06_MHz": -58.8, "VASP's_error_percent": {"HSE06": 5, "r²SCAN": 69, "PBEsol": 19}}, "VASP's_error_in_b_in_HSE06_percent": 2}}, "¹³⁹La": {"I": "7/2", "γ/2π_MHz/T": 6.061, "Q_barn": 0.2, "natural_abundance_percent": 99.91, "tests_on_radicals": {"with pure d spin": "none", "with s-like spin": {"all_electron_a_in_HSE06_MHz": 2920, "VASP's_error_percent": {"HSE06": -8, "r²SCAN": -11, "PBEsol": -17}}, "VASP's_error_in_b_in_HSE06_percent": -2}}}, "about_the_shells": "No symmetry was imposed on the runs. The approximate point group has those of the crystal's operations that keep the nearby atoms within 0.07 Å (0.2 Å in a flexible network, if its bonds match), and the main spins and their couplings within 15%, in HSE06 or on a mesh if one was run. Spins and tensors are averaged over it, since the supercell and its k-point often have less symmetry than the defect. Where they split like nuclei by more than that, the group found is too low. A shell is the nuclei of one element that lie about as far from the defect's middle and whose principal values match within about 5% of the largest, by symmetry or by chance. Its values are their mean, and its place, neighbours and axis are those of one of them. Only the defect's own atoms, those with the most spin and the most strongly coupled are given, and none that lies nearly as close to the defect's image in the next cell. The values are for one frozen structure, whose spin can be gathered on fewer atoms than ESR finds. A real centre that hops or tunnels between like distortions shows their average, and one on another of the host's sites may differ.", "approximate_point_group": "C1", "shells": [{"nucleus": "¹⁴N", "count": 1, "role": "the defect's own and the one with the most spin in HSE06", "place_Å": "-0.81 -0.20 0.79", "neighbours": "1 O at 1.36 Å, 1 Zr at 2.25 Å and 3 La at 2.57 to 3.26 Å", "spin_on_each_atom": {"HSE06": 0.676, "DD-PBE0": 0.671, "r²SCAN": 0.662, "PBEsol": 0.605}, "spin_in_its_sphere_in_HSE06": {"s": 0.017, "p": 0.438}, "isotropic_a_MHz": {"HSE06": 23.7, "DD-PBE0": 22.6, "r²SCAN": 44.1, "PBEsol": 15.0}, "core's_part_of_a_in_HSE06_MHz": -33.9, "axial_b_MHz": {"HSE06": 33.9, "DD-PBE0": 33.7, "r²SCAN": 34.1, "PBEsol": 29.6}, "principal_values_in_HSE06_MHz": [91.5, -11.9, -8.43], "axis_of_b_in_HSE06": "0.50 -0.30 0.81", "quadrupole_coupling_eQVzz/h_MHz": {"HSE06": -6.6, "DD-PBE0": -6.58, "r²SCAN": -6.51, "PBEsol": -5.98}, "η_in_HSE06": 0.45}, {"nucleus": "⁹¹Zr", "count": 1, "role": "the defect's own", "place_Å": "0.50 1.40 -0.09", "from_the_nearest_atom_with_the_most_spin_Å": 2.25, "neighbours": "5 O at 2.08 to 2.17 Å and 1 N at 2.25 Å", "spin_on_each_atom": {"HSE06": -0.002, "DD-PBE0": -0.002, "r²SCAN": -0.003, "PBEsol": 0.001}, "spin_in_its_sphere_in_HSE06": {"s": -0.001, "d": -0.004}, "isotropic_a_MHz": {"HSE06": 4.2, "DD-PBE0": 3.72, "r²SCAN": 3.98, "PBEsol": 0.57}, "axial_b_MHz": {"HSE06": -1.72, "DD-PBE0": -1.73, "r²SCAN": -1.73, "PBEsol": -1.93}, "principal_values_in_HSE06_MHz": [6.46, 5.38, 0.77], "axis_of_b_in_HSE06": "0.49 0.80 0.34", "quadrupole_coupling_eQVzz/h_MHz": {"HSE06": -35.5, "DD-PBE0": -35.4, "r²SCAN": -34.6, "PBEsol": -34.6}, "η_in_HSE06": 0.79}, {"nucleus": "¹⁷O", "count": 1, "place_Å": "-1.96 -0.15 1.51", "from_the_nearest_atom_with_the_most_spin_Å": 1.36, "neighbours": "1 N at 1.36 Å and 5 La at 2.61 to 2.94 Å", "spin_on_each_atom": {"HSE06": 0.227, "DD-PBE0": 0.228, "r²SCAN": 0.223, "PBEsol": 0.237}, "spin_in_its_sphere_in_HSE06": {"s": 0.004, "p": 0.178}, "isotropic_a_MHz": {"HSE06": -23.5, "DD-PBE0": -22.0, "r²SCAN": -36.5, "PBEsol": -10.2}, "core's_part_of_a_in_HSE06_MHz": 32.3, "axial_b_MHz": {"HSE06": -39.5, "DD-PBE0": -39.6, "r²SCAN": -38.0, "PBEsol": -38.5}, "principal_values_in_HSE06_MHz": [-103, 17.9, 14.2], "axis_of_b_in_HSE06": "0.55 -0.31 0.78", "quadrupole_coupling_eQVzz/h_MHz": {"HSE06": -10.3, "DD-PBE0": -10.3, "r²SCAN": -10.3, "PBEsol": -9.43}, "η_in_HSE06": 0.66}, {"nucleus": "¹³⁹La", "count": 1, "place_Å": "0.32 -1.26 3.00", "from_the_nearest_atom_with_the_most_spin_Å": 2.7, "neighbours": "7 O at 2.31 to 2.94 Å and 1 N at 2.70 Å", "spin_on_each_atom": {"HSE06": 0.021, "DD-PBE0": 0.021, "r²SCAN": 0.022, "PBEsol": 0.026}, "spin_in_its_sphere_in_HSE06": {"s": 0.001, "p": 0.005, "d": 0.006, "f": 0.004}, "isotropic_a_MHz": {"HSE06": 31.3, "DD-PBE0": 31.0, "r²SCAN": 38.6, "PBEsol": 27.1}, "axial_b_MHz": {"HSE06": 14.0, "DD-PBE0": 14.1, "r²SCAN": 15.0, "PBEsol": 14.3}, "principal_values_in_HSE06_MHz": [59.3, 17.8, 16.9], "axis_of_b_in_HSE06": "0.26 -0.29 0.92"}, {"nucleus": "¹³⁹La", "count": 1, "place_Å": "-3.66 1.10 -0.09", "from_the_nearest_atom_with_the_most_spin_Å": 3.26, "neighbours": "7 O at 2.32 to 2.75 Å and 1 N at 3.26 Å", "spin_on_each_atom": {"HSE06": 0.005, "DD-PBE0": 0.005, "r²SCAN": 0.006, "PBEsol": 0.009}, "spin_in_its_sphere_in_HSE06": {"p": 0.002, "d": 0.001, "f": 0.001}, "isotropic_a_MHz": {"HSE06": 12.8, "DD-PBE0": 13.4, "r²SCAN": 17.4, "PBEsol": 17.6}, "axial_b_MHz": {"HSE06": 5.42, "DD-PBE0": 5.58, "r²SCAN": 6.03, "PBEsol": 7.68}, "principal_values_in_HSE06_MHz": [23.6, 7.72, 7.02], "axis_of_b_in_HSE06": "0.44 -0.39 0.80"}, {"nucleus": "¹⁷O", "count": 1, "place_Å": "1.89 0.16 0.96", "from_the_nearest_atom_with_the_most_spin_Å": 2.73, "neighbours": "1 Zr at 2.14 Å and 4 La at 2.70 to 2.94 Å", "spin_on_each_atom": {"HSE06": 0.022, "DD-PBE0": 0.023, "r²SCAN": 0.025, "PBEsol": 0.032}, "spin_in_its_sphere_in_HSE06": {"s": 0.001, "p": 0.019}, "isotropic_a_MHz": {"HSE06": -7.16, "DD-PBE0": -7.02, "r²SCAN": -7.85, "PBEsol": -6.05}, "core's_part_of_a_in_HSE06_MHz": 3.17, "axial_b_MHz": {"HSE06": -4.04, "DD-PBE0": -4.08, "r²SCAN": -4.44, "PBEsol": -4.99}, "principal_values_in_HSE06_MHz": [-15.2, -3.21, -3.05], "axis_of_b_in_HSE06": "0.99 0.07 -0.13", "quadrupole_coupling_eQVzz/h_MHz": {"HSE06": 1.22, "DD-PBE0": 1.21, "r²SCAN": 1.21, "PBEsol": 1.04}, "η_in_HSE06": 0.7}, {"nucleus": "¹⁷O", "count": 1, "place_Å": "-1.48 2.14 -0.61", "from_the_nearest_atom_with_the_most_spin_Å": 2.81, "neighbours": "1 Zr at 2.17 Å and 3 La at 2.38 to 2.47 Å", "spin_on_each_atom": {"HSE06": 0.02, "DD-PBE0": 0.021, "r²SCAN": 0.024, "PBEsol": 0.028}, "spin_in_its_sphere_in_HSE06": {"s": 0.001, "p": 0.017}, "isotropic_a_MHz": {"HSE06": -6.88, "DD-PBE0": -6.77, "r²SCAN": -8.44, "PBEsol": -6.19}, "core's_part_of_a_in_HSE06_MHz": 2.81, "axial_b_MHz": {"HSE06": -3.55, "DD-PBE0": -3.61, "r²SCAN": -4.24, "PBEsol": -4.39}, "principal_values_in_HSE06_MHz": [-14.0, -3.41, -3.25], "axis_of_b_in_HSE06": "-0.03 0.98 -0.19", "quadrupole_coupling_eQVzz/h_MHz": {"HSE06": 1.04, "DD-PBE0": 1.03, "r²SCAN": 0.99, "PBEsol": 0.94}, "η_in_HSE06": 0.23}, {"nucleus": "¹³⁹La", "count": 1, "place_Å": "-1.81 -2.45 0.04", "from_the_nearest_atom_with_the_most_spin_Å": 2.57, "neighbours": "6 O at 2.33 to 2.74 Å and 1 N at 2.57 Å", "spin_on_each_atom": {"HSE06": -0.003, "DD-PBE0": -0.003, "r²SCAN": -0.004, "PBEsol": -0.001}, "spin_in_its_sphere_in_HSE06": {"d": -0.003}, "isotropic_a_MHz": {"HSE06": -9.65, "DD-PBE0": -9.35, "r²SCAN": -11.0, "PBEsol": -7.89}, "axial_b_MHz": {"HSE06": 1.55, "DD-PBE0": 1.55, "r²SCAN": 1.55, "PBEsol": 1.64}, "principal_values_in_HSE06_MHz": [-11.8, -10.6, -6.56], "axis_of_b_in_HSE06": "0.07 -0.66 0.74"}], "agreement_between_methods": {"about": "Each is against HSE06. The overlap is 1 − Σ|s − s′|/Σ(|s| + |s′|) over all atoms, and is 1 where their spins are the same. The counts and the mean are over the shells above that have a principal value of 5 MHz or more in HSE06, and the mean is of the changes' sizes, in the principal value whose axis lies nearest to that of HSE06's largest. DD-PBE0 has nearly HSE06's share of exact exchange in this host, so their agreement is little test.", "DD-PBE0": {"overlap_of_the_atoms'_spins": 1.0, "shells_with_the_same_sign_of_a": "8 of 8", "same_strongest_shell": true, "mean_change_in_the_largest_principal_value_percent": 2}, "r²SCAN": {"overlap_of_the_atoms'_spins": 0.98, "shells_with_the_same_sign_of_a": "8 of 8", "same_strongest_shell": true, "mean_change_in_the_largest_principal_value_percent": 15}, "PBEsol": {"overlap_of_the_atoms'_spins": 0.93, "shells_with_the_same_sign_of_a": "8 of 8", "same_strongest_shell": true, "mean_change_in_the_largest_principal_value_percent": 20}}, "host_crystal": {"space_group": "P-3m1", "primitive_cell_Å": ["3.9352 0.0000 0.0000", "-1.9676 3.4080 0.0000", "0.0000 0.0000 6.1270"], "supercell_matrix": [[2, 4, 0], [2, -2, 0], [-1, -2, -2]], "nearest_image_Å": 13.6}, "run_times": ["a rough start in PBEsol or PBEsol+U, an HSE06 relaxation, and the couplings in HSE06 and then in the three other methods, in VASP (120 atoms): 26,020 s on 16 vCPUs (AMD EPYC)."]}